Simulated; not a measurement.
{"what": "The passage of one Ne atom from the gas through monolayer h-BN with a 13-atom hole (the three rings about one B) whose 9 rim atoms each carry one H.", "series": ["Gases through monolayer h-BN with a 13-atom hole (the three rings about one B) whose 9 rim atoms each carry one H (the gas changes)", "Ne through openings in monolayer h-BN (the opening changes)"], "method": "Plane-wave PAW DFT in VASP 6.6.1, with Gaussian smearing of 0.01 eV, and a correction of the energy for the cell's dipole. Structures, and every value that names no other method, are from r²SCAN+rVV10 on Γ alone, at its own lattice constant. Structures, paths and vibrations are on quicker settings (450 eV, coarser grids and softer datasets), and the values under energies are single points at 500 eV. At each minimum and top the next lower total moment was tried too. So was the next higher, if the free guest and the empty sheet have that much, if moments were opposed, or if the gap for turning a spin was under 1.2 eV. Where a low-lying state had two or more unpaired electrons on separate atoms, one start with those opposed was tried as well. The values of HSE06+D3(BJ), rev-vdW-DF2, RPBE+D3(0) are single points at those structures, from r²SCAN+rVV10's lowest spin state and any of another total within 0.4 eV, and not their own minima or saddles. D3 is added by the library dftd3, with no three-body term. The periodic cell is neutral, with one guest, and the sheet free-standing, with no substrate or field. Spin is collinear, with no spin–orbit coupling. Energies are static, with no zero-point or thermal terms, except where they say so.", "search": "The learned potential PET-MAD-S 1.6 proposed the structures. It relaxed the gas from 36 random places and turns within the sheet, each at a fixed height and within 4.0 Å of the defect's middle, and from ten above it. From 1 of the lowest of those in which the gas and the sheet stayed whole, it pulled the gas out to both sides, which gave 1 whole way through. r²SCAN+rVV10 followed the lowest from end to end, by our own optimiser: each image was relaxed across the path, with a spring to its proposed place, and the saddles of any highest humps were then converged with no spring. A saddle's order was tested only in the gas's own vibrations. Minima were relaxed in r²SCAN+rVV10 with every atom free and the cell fixed. No way was tried on which the gas comes out in pieces or changes atoms with the sheet, and reactions weren't searched for, so a lower route or minimum may exist.", "lab_check": "This kind missed four of its five marks against measurements, in r²SCAN+rVV10, one of them only for want of two rates. The barriers out of bilayer silica's cage for Ar, Kr and Xe are 1% under, 11% over and 22% over those that we infer from release temperatures on Ru (Zhong et al., Adv. Funct. Mater. 29, 1806583), so their rise from Ar to Xe is 57% too steep. Ten wells on graphene are 19% deeper in all than values scaled from graphite's, and neon's twice as deep. Three wells' heights are within 4%. Of twelve measured limits on rates through perfect sheets, ten are met, and for two we have no rate. We found no measured barrier for a known vacancy, boundary or hole, so those are unchecked.", "known_errors": "The search can miss a lower path or minimum. Eight random cases were searched again, harder and from another seed: seven gave the same within 2 meV, and one a top 16% higher. In cells 1.8 times as large, three cases on graphene and h-BN had tops and wells within 7%. The other functionals are at the main one's lattice constant, so part of their spread is strain. In graphene and h-BN, RPBE gains about 0.8 eV for each Å by which the sheet's bonds lengthen in all, which can be most of a low barrier, and rev-vdW-DF2 a third of that. On the chalcogenides that turns the relaxations' noise into up to 0.01 eV, or all of helium's well. ", "definitions": "Energies count from the free, relaxed gas and the empty sheet, unless they say otherwise. The path runs from above the sheet to below it. A height is that of the gas's centre of mass over the sheet's middle plane, as that lies about the opening. A well is a minimum in which the gas is whole, and none of its atoms lies within 1.2 times their covalent radii's sum of one of the sheet's. A minimum that fails that test counts as bonded, but for a noble gas's. The energy that is simply called the well's is that of the lowest before the path's first hump, or where the faces are alike, of any deeper one after its last, whose mirror image would come first. One within the opening is any between the first and last humps, and can lie outside the sheet. The contacts are the shortest, and the tightest for the atoms' covalent radii, and needn't be whole shells. An element's widening is the mean move, away from the gas and within the sheet's plane, of its atom that is nearest to the gas and any up to 0.3 Å further.", "empty_sheet": {"cell": "B41N42H9", "lattice_constant_A": 2.498, "faces_are_alike": true, "widest_straight_channel_radius_to_the_nuclei_A": 2.93, "buckling_A": 0.76, "cell_moment_muB": 0, "gap_between_the_cells_levels_at_Γ_eV": {"r²SCAN+rVV10": 5.05, "HSE06+D3(BJ)": 5.57}, "about": "This is the lowest form that was found from starts near the plain cut. One whose atoms have hopped to other sites could be lower.", "largest_move_as_the_opening_relaxed_A": 0.74}, "free_gas": {"moment_muB": 0}, "outcome": "In r²SCAN+rVV10 the path's images show no hump of over 0.02 eV, so no saddle was climbed.", "energies": {"well_over_the_free_gas_eV": {"r²SCAN+rVV10": -0.072, "HSE06+D3(BJ)": -0.051, "rev-vdW-DF2": -0.052, "RPBE+D3(0)": -0.075}}, "agreement": {"well_over_the_free_gas": "The 4 functionals span 0.024 eV (33% of r²SCAN+rVV10's value), and agree on the sign."}, "well": {"height_A": 0.21, "from_the_axis_A": 0.04, "closest_contacts_A": ["Ne to H 2.92", "Ne to H 2.94", "Ne to H 2.96", "Ne to H 2.97", "Ne to H 2.98", "Ne to H 2.98"], "bader_charge_e": -0.01, "largest_move_of_a_sheet_atom_A": 0.03, "cell_moment_muB": 0, "gap_between_the_cells_levels_at_Γ_eV": {"r²SCAN+rVV10": 5.06, "HSE06+D3(BJ)": 5.65}}, "path": {"about": "In r²SCAN+rVV10 on the quicker settings, with the smearing's entropy. Here energies count from the first image, in which the gas is already near the sheet, at about -0.01 eV from the free gas. The images include the saddles that were climbed. The others are only roughly relaxed, on springs, and can lie a few per cent over those. Of two humps that mirror each other only one was climbed.", "images_height_A": [3.44, 2.91, 2.38, 1.85, 1.33, 0.8, 0.27, -0.26, -0.79, -1.32, -1.85, -2.38, -2.91, -3.44], "images_eV": [0.0, -0.01, -0.01, -0.03, -0.04, -0.05, -0.06, -0.06, -0.05, -0.04, -0.03, -0.01, -0.01, 0.0]}, "structures": {"about": "Cartesian positions in Å, from r²SCAN+rVV10, of the guest and then of 30 of the sheet's atoms about its way.", "cell": [[14.99, 8.654, 0.0], [-14.99, 8.654, 0.0], [0.0, 0.0, 14.0]], "empty": ["B 3.76 -2.17 0.02", "N 3.79 -0.75 -0.03", "B 5.00 0.00 -0.08", "B -3.77 2.18 -0.01", "N -3.75 3.60 -0.10", "B -2.50 4.33 -0.18", "N -1.25 3.66 -0.31", "B 0.00 4.35 -0.30", "N 1.25 3.67 -0.37", "B 3.78 2.18 -0.23", "N 5.00 1.45 -0.14", "B 2.50 4.34 -0.27", "N 3.76 3.61 -0.23", "B -2.51 -4.33 0.29", "B 0.00 -4.37 0.26", "B 2.50 -4.33 0.11", "N 2.54 -2.91 0.09", "B -3.77 -2.17 0.31", "N -2.55 -2.91 0.39", "B -5.00 0.00 0.18", "N -3.80 -0.75 0.32", "H -1.68 -2.41 0.45", "H -2.93 -0.25 0.37", "H -2.74 1.58 -0.01", "H -1.25 2.66 -0.36", "H 1.25 2.66 -0.43", "H 2.75 1.58 -0.31", "H 2.92 -0.24 -0.04", "H 1.67 -2.40 0.10", "H 0.00 -3.17 0.36"], "well": ["Ne 0.02 0.03 0.21", "B 3.76 -2.17 0.02", "N 3.79 -0.75 -0.04", "B 5.00 0.00 -0.08", "B -3.77 2.18 -0.01", "N -3.75 3.60 -0.10", "B -2.50 4.33 -0.18", "N -1.25 3.66 -0.32", "B 0.00 4.35 -0.30", "N 1.25 3.67 -0.37", "B 3.78 2.18 -0.23", "N 5.00 1.45 -0.13", "B 2.50 4.33 -0.27", "N 3.76 3.61 -0.23", "B -2.50 -4.33 0.28", "B 0.00 -4.37 0.26", "B 2.50 -4.33 0.11", "N 2.54 -2.91 0.07", "B -3.77 -2.17 0.29", "N -2.55 -2.91 0.37", "B -5.00 0.00 0.16", "N -3.79 -0.75 0.29", "H -1.68 -2.41 0.42", "H -2.92 -0.25 0.34", "H -2.74 1.58 -0.01", "H -1.25 2.66 -0.37", "H 1.25 2.66 -0.43", "H 2.75 1.58 -0.31", "H 2.92 -0.24 -0.04", "H 1.67 -2.40 0.09", "H 0.00 -3.17 0.35"]}, "run_times": ["r²SCAN+rVV10 relaxations of the perfect sheet's unit in VASP, at eight lattice constants (2 atoms): 412 s on 8 vCPUs (AMD EPYC).", "starting structures, relaxed by the learned potential PET-MAD-S 1.6, 2 runs (92 atoms): 110 to 411 s each on 4 vCPUs (AMD EPYC).", "r²SCAN+rVV10 relaxation in VASP, with any trials of other spin states, 6 runs (92 to 93 atoms): 1,047 to 10,265 s each on 16 vCPUs (AMD EPYC, Intel Xeon).", "a search for resting places and paths, by the learned potential PET-MAD-S 1.6 (93 atoms): 209 s on 8 vCPUs (Intel Xeon).", "r²SCAN+rVV10 relaxation of one image across its path, in VASP, 14 runs (93 atoms): 205 to 403 s each on 16 vCPUs (AMD EPYC, Intel Xeon).", "single points in VASP, with any trials of other spin states, by r²SCAN+rVV10, rev-vdW-DF2, RPBE+D3(0), 2 runs (92 to 93 atoms): 786 to 975 s each on 16 vCPUs (Intel Xeon).", "single points in VASP, with any trials of other spin states, by r²SCAN+rVV10, HSE06+D3(BJ), 2 runs (92 to 93 atoms): 539 to 562 s each on 32 vCPUs (AMD EPYC).", "single points in VASP, with any trials of other spin states, by r²SCAN+rVV10, rev-vdW-DF2, RPBE+D3(0) (1 atoms): 213 s on 8 vCPUs (AMD EPYC).", "single points in VASP, with any trials of other spin states, by r²SCAN+rVV10, HSE06+D3(BJ) (1 atoms): 157 s on 8 vCPUs (AMD EPYC).", "single points in VASP, with any trials of other spin states, by r²SCAN+rVV10 (1 atoms): 58 s on 8 vCPUs (AMD EPYC)."]}